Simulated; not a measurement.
{"formula": "Ba4GeBi", "space_group": "C2/c", "property": "electric field gradients and quadrupole couplings", "method": {"name": "r²SCAN", "program": "dft", "known_error": "In our tests on 74 crystals, none a known magnet or with a U, 83 quadrupole couplings lay typically 10% from the measured ones, but small ones can be far off, and in four salts with nearly degenerate d orbitals Fe's Mössbauer splittings were mostly 1.6 to 3 times too large."}, "notes": ["The gradients are for atoms at rest. Vzz is the tensor's principal value of largest size. A coupling is the size of eQVzz/h, for the isotope's tabulated quadrupole moment Q (Stone, IAEA, INDC(NDS)-0833, 2021, and for Bi arXiv:2503.19488). A site's number counts its element's sites in the structure's order. The gradients are calculated with harder PAW data than usual, which can change the gradients at elements other than Bi by about a tenth.", "Spin–orbit coupling is left out, which can move the gradients at and beside Bi. In our tests it moved some heavy elements' by next to nothing, and Bi's in Bi₂Se₃ by over half.", "The gradients are those of the magnetic state, whose order, uneven filling of the orbitals or slight distortion can give a site a gradient or an asymmetry that the structure's symmetry forbids. Where it makes a site's atoms differ, the largest is given. An NQR line leaves out the hyperfine field of that order, which would split it."], "caution": "Some of these results are doubtful; see the notes after them.", "values": {"sites": {"Ba1": {"Vzz_1e21_V_per_m2": -6.61, "asymmetry": 0.73, "isotope": "137Ba", "quadrupole_coupling_size_MHz": 37.7, "highest_NQR_line_MHz": 20.4}, "Ba2": {"Vzz_1e21_V_per_m2": -11.7, "asymmetry": 0.9, "isotope": "137Ba", "quadrupole_coupling_size_MHz": 66.7, "highest_NQR_line_MHz": 37.6}, "Ge": {"Vzz_1e21_V_per_m2": 7.61, "asymmetry": 0.21, "isotope": "73Ge", "quadrupole_coupling_size_MHz": 36.1, "highest_NQR_line_MHz": 5.99}, "Bi": {"Vzz_1e21_V_per_m2": 16.6, "asymmetry": 0.51, "Vzz_axis": "at 55° to its shortest bond (to Ba)", "isotope": "209Bi", "quadrupole_coupling_size_MHz": 169, "highest_NQR_line_MHz": 27.6}}}, "structure": {"cell": {"a": 10.776, "b": 15.216, "c": 7.972, "beta": 123.26}, "sites": [["Ba", "8f", 0.1134, 0.1708, 0.0835], ["Ba", "8f", 0.212, 0.4399, 0.2851], ["Ge", "4e", 0, 0.999, 0.25], ["Bi", "4e", 0, 0.6356, 0.25]], "relaxed_in": "r²SCAN", "starting_structure": "a calculated one from the Alexandria database"}, "ground_state": {"method": "r²SCAN", "program": "dft", "energy_above_hull_meV_per_atom": 70, "magnetic_order": "ferromagnetic"}, "notes_on_the_results": {"notes": ["By Löwdin's projections, Bi's p orbital along the axis of Vzz holds 1.30 electrons, and the two across it 1.32 each on average. These counts move charge from anions to cations, so they compare only between sites with like neighbours, and to about 0.03 electron. In our tests an imbalance of under 0.2 electron followed the gradient poorly.", "At Ba1, Ba2 and Ge, a coarser mesh of k-points may change the gradient by up to a quarter, or by 0.04 × 10²¹ V/m² where it is small.", "Where the asymmetry is near 1, Vzz's sign and axis say little.", "The remaining notes are on the crystal's structure and ground state.", "DFT often gives a metal weak moments that the real one lacks, so this one's may not be real."]}, "run_times": {"this_property": ["r²SCAN single point with electric field gradients, 2 runs (12 atoms, spin-polarised, 800 eV cutoff): 3.2 min (168 k-points) and 5.8 min (360 k-points) on 16 vCPUs (AMD EPYC).", "r²SCAN single point (12 atoms, 168 k-points, spin-polarised): 67 s on 16 vCPUs (AMD EPYC).", "Together these used 2.7 vCPU-hours."]}}